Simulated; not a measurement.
{"formula": "C22H10F6", "space_group": "P2_1/c", "property": "orbital make-up of the electronic states", "method": {"name": "r²SCAN+rVV10, with Löwdin's projections of the states", "program": "our DFT code", "known_error": "In our tests on 61 crystals, our DFT code and VASP agreed within 0.05 eV on a centre and 1 point on a share nine times in ten, but another choice of orbitals often changes a share by 10 to 60% of itself, and typically moves a centre by 0.1 eV, or by 0.3 for an early metal's d and 0.7 for a metal's p."}, "notes": ["Our DFT code projects the states on free atoms' orbitals, made orthogonal by Löwdin's method, and our own script averages over energy, so counts and shares are approximate.", "A shell's centre is the mean energy of the middle 80% of its filled states, over all its element's atoms, and its marks are the means around their 10% and 90% points. Its count includes its share of the bonds, so a formally empty shell has one too.", "Energies are from the valence-band top, and states are counted down to −12 eV. A shell may have gaps between its marks, so its centre is a mean and needn't be a level. Weight in a distant band can pull a mark far out, and the centre too.", "The shares of the highest filled and the lowest empty state are means over any states that are degenerate with them. Those within 0.3 eV can differ, since a flatter band nearby can outweigh that state.", "The rest of the states lies in shells that aren't named, such as most elements' outer s, or in no orbital, as between the atoms.", "The remaining notes are on the crystal's structure and ground state.", "In a crystal of molecules, the gap in r²SCAN+rVV10 was typically 35 to 45% narrower than by G₀W₀ in our tests."], "caution": "Some of these results are doubtful; see the notes after them.", "values": {"filled_shells": {"C 2p": {"electrons_per_atom": 2.6, "centre_eV": -5.35, "lower_mark_eV": -10.1, "upper_mark_eV": -1.4}, "H 1s": {"electrons_per_atom": 0.7, "centre_eV": -6.15, "lower_mark_eV": -10.2, "upper_mark_eV": -3.4}, "F 2p": {"electrons_per_atom": 5.0, "centre_eV": -7.11, "lower_mark_eV": -9.9, "upper_mark_eV": -4.4}}, "shares_within_0.3_eV_of_the_valence_band_top_percent": {"C 2p": 99, "the rest": 1}, "shares_within_0.3_eV_of_the_conduction_band_bottom_percent": {"C 2p": 97, "the rest": 3}, "shares_of_the_highest_filled_state_percent": {"C 2p": 99, "the rest": 1}, "shares_of_the_lowest_empty_state_percent": {"C 2p": 97, "the rest": 3}}, "structure": {"cell": {"a": 6.7, "b": 13.105, "c": 9.045, "beta": 105.82}, "sites": [["C", "4e", 0.0178, 0.1046, 0.0238], ["C", "4e", 0.0775, 0.5663, 0.6212], ["C", "4e", 0.0963, 0.0382, 0.145], ["C", "4e", 0.2408, 0.5437, 0.1126], ["C", "4e", 0.2813, 0.0558, 0.6652], ["C", "4e", 0.3002, 0.6258, 0.2117], ["C", "4e", 0.3828, 0.075, 0.8198], ["C", "4e", 0.4065, 0.6105, 0.3663], ["C", "4e", 0.4226, 0.1762, 0.8793], ["C", "4e", 0.448, 0.5089, 0.4217], ["C", "4e", 0.4751, 0.6932, 0.4708], ["H", "4e", 0.1608, 0.5574, -0.0068], ["H", "4e", 0.2326, 0.1196, 0.5873], ["H", "4e", 0.265, 0.7029, 0.1697], ["H", "4e", 0.3691, 0.2397, 0.8018], ["H", "4e", 0.4438, 0.7294, 0.928], ["F", "4e", 0.0323, 0.205, 0.047], ["F", "4e", 0.1502, 0.6301, 0.7382], ["F", "4e", 0.1905, 0.0748, 0.2837]], "relaxed_in": "r²SCAN+rVV10", "starting_structure": "a measured one from the Crystallography Open Database"}, "ground_state": {"method": "r²SCAN+rVV10", "program": "our DFT code", "energy_above_hull_meV_per_atom": 274, "magnetic_order": "none"}, "notes_on_the_results": {"notes": ["What a shell has below the lowest energy that is counted, as in the 2s bands of N, O and F, is left out, so its count can be short. That limit may run through a band here, so the marks and centres of C 2p and H 1s may depend on it.", "The remaining notes are on the crystal's structure and ground state.", "Its volume ends 5% smaller than in the measured structure from which it began. The calculation leaves out thermal and zero-point expansion."]}, "run_times": {"this_property": ["Our DFT code, r²SCAN+rVV10 single point with density of states (76 atoms, 36 k-points, 315-point k-mesh for the density of states): 8.5 min on 16 vCPUs (Intel Xeon)."]}}